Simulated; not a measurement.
{"material": "monolayer α-In₂Se₃ (tetrahedral In down) on Pd(110)", "family": "contacts to monolayer semiconductors", "design": {"channel": "tetra-down-In2Se3", "contact": "Pd", "face": "(110)"}, "system": "monolayer α-In₂Se₃ (tetrahedral In down) on Pd(110)", "channel": "α-In₂Se₃ (tetrahedral In down)", "contact": "Pd", "contact_structure": "fcc", "contact_face": "(110)", "method": "One unstrained sheet on a slab of the contact, relaxed in r²SCAN+rVV10 by our DFT code, with 0.1 eV of Gaussian smearing, from a structure that the learned potential PET-MAD had chosen and relaxed. The Fermi level and the electrostatic potential are from r²SCAN+rVV10 single points in our DFT code. The work of separation is from r²SCAN+rVV10 single points on the whole and its two parts, in our DFT code. The free sheet's HSE06 band edges, from our DFT code, with corrections for spin–orbit coupling and the k-mesh from r²SCAN+rVV10 in VASP 6.6.1 (our patched build), are placed by the electrostatic potential at the sheet's innermost atoms. The values are the cells' weighted mean. The sheet can shift the work function even of this contact's underside, so that is taken from a single point on each bare slab, with the contact's atoms left in place, in r²SCAN+rVV10 in our DFT code. The change in the vacuum level is counted from that bare underside too, so it includes any change that the sheet makes by moving the contact's top atoms.", "check_against_measurements": {"summary": "Against published spectra of 18 monolayers on clean conductors (such as those of Bruix et al.), hole barriers were 0.20 eV off (root mean square, and 0.64 at worst), and the change from one channel to another 0.13 eV off, while three monolayer transistors' electron barriers (Xing et al. and Liu et al.) were 0.16 to 0.63 eV under the calculated ones. The change from one contact to another is much less sure: in those spectra it was 0.23 eV off, no better than predicting no change (0.20), and in devices, mostly of thicker flakes that were calculated as one sheet, it was 0.34 eV off against 0.42, a gain that rests on one laboratory's series, with only 5 of 14 large calculated changes measured at half their size or more. One more measured contact gave no result, as its relaxation didn't settle. A later comparison, with one spectrum each of MoSSe, WSSe, PtTe₂, phosphorene, arsenene and PbI₂ (such as that of Sakano et al.), was worse: their hole barriers were 0.38 eV off (0.73 for phosphorene), and a change of channel 0.41 eV, against 0.73 for predicting none. Beyond those, only the dichalcogenides of Mo and W, PtSe₂, InSe and GaSe were compared. The other properties, the metallic compounds and most of the other contacts weren't.", "properties": {"electron barrier": {"bar": "missed, with an error of 0.23 eV in a change of contact in spectra, against 0.20 for predicting no change, though it met the bar in devices and, over all the spectra, for a change of channel", "least_change_taken_as_resolved": "0.45 eV"}, "hole barrier": {"bar": "missed, with an error of 0.23 eV in a change of contact in spectra, against 0.20 for predicting no change, though it met the bar in devices and, over all the spectra, for a change of channel", "least_change_taken_as_resolved": "0.45 eV"}}, "failed": {"a barrier's change between two contacts, against spectra": "an error in a change of 0.23 eV, against a bar of 0.40 and 0.20 for predicting no change, though it beat that against devices"}}, "limits": "This is an ideal, clean and static contact to an undoped sheet, unlike a metal that is evaporated straight onto one. The free sheet's edges are moved rigidly, which leaves out the contact's screening of the gap and the mixing of their states. Barriers read from transistors can be far lower. Only pure Fe, Co and Ni have spin, and no charge density wave is looked for, though a contact's free top layer can relax into one. A thin slab's work function and the change in its vacuum level swing with its thickness, and the sheet can settle differently on each slab. Here the two slabs' changes are 0.24 eV apart (5.0% of the work function).", "notes": ["its edges are moved with the potential at its middle, so once carriers enter a band that lies on one side, the barriers can be off by about 0.3 eV"], "caution": "Some of these results are doubtful; see the notes after them.", "definitions": "The electron barrier is the sheet's conduction edge less the Fermi level, and the hole barrier the Fermi level less its valence edge. The spacing is between the two facing planes of atoms. The work of separation parts the two without letting either relax.", "free_sheet": {"structure": "α", "lattice_A": [4.028, 4.028], "ionisation_energy_eV": 5.498, "electron_affinity_eV": 3.96}, "values": {"electron_barrier_eV": 0.693, "hole_barrier_eV": 0.844, "work_function_of_slab_underside_eV": 4.828, "vacuum_level_change_on_adding_sheet_eV": 1.191, "rigid_work_of_separation_J_per_m2": 1.383, "spacing_between_outer_planes_A": 1.941}, "cells": [{"contact_thickness": "6 planes", "contact_strains": [0.0356, 0.0147], "area_A2": 56.2, "weight": 0.5, "values": {"electron_barrier_eV": 0.701, "hole_barrier_eV": 0.837, "work_function_of_slab_underside_eV": 4.712, "vacuum_level_change_on_adding_sheet_eV": 1.313, "rigid_work_of_separation_J_per_m2": 1.412, "spacing_between_outer_planes_A": 1.947}, "largest_force_eV_per_A": 0.011, "structure_from_learned_potential": {"cell_A": [[4.028, 0.0, 0.0], [0.0, 13.953, 0.0], [0.0, 0.0, 29.466]], "symbols": ["Se", "In", "Se", "In", "Se", "Se", "In", "Se", "In", "Se", "Se", "In", "Se", "In", "Se", "Se", "In", "Se", "In", "Se", "Pd", "Pd", "Pd", "Pd", "Pd", "Pd", "Pd", "Pd", "Pd", "Pd", "Pd", "Pd", "Pd", "Pd", "Pd", "Pd", "Pd", "Pd", "Pd", "Pd", "Pd", "Pd", "Pd", "Pd", "Pd", "Pd", "Pd", "Pd", "Pd", "Pd"], "positions_A": [[2.029, 13.395, 15.352], [2.015, 15.463, 17.012], [2.05, 15.58, 19.517], [4.069, 14.404, 21.147], [2.056, 13.2, 22.412], [4.032, 16.746, 15.909], [4.056, 19.195, 16.908], [4.068, 19.071, 19.45], [6.08, 17.928, 21.176], [4.066, 16.744, 22.466], [2.044, 20.192, 15.402], [2.061, 22.453, 16.858], [2.054, 22.517, 19.376], [4.064, 21.376, 21.079], [2.051, 20.262, 22.445], [4.074, 23.687, 15.646], [4.04, 26.158, 16.754], [4.07, 26.078, 19.322], [6.089, 24.889, 20.975], [4.075, 23.742, 22.31], [0.002, -0.017, 13.715], [0.004, 2.793, 13.545], [0.003, 5.607, 13.733], [0.003, 8.373, 13.593], [0.003, 11.157, 13.621], [2.015, 12.559, 12.309], [2.015, 1.373, 12.306], [2.015, 4.212, 12.309], [2.015, 6.97, 12.305], [2.015, 9.769, 12.302], [4.028, 11.162, 10.96], [4.028, 0.0, 10.96], [4.028, 2.791, 10.96], [4.028, 5.581, 10.96], [4.028, 8.372, 10.96], [2.014, 9.767, 9.617], [2.014, 12.558, 9.617], [2.014, 1.395, 9.617], [2.014, 4.186, 9.617], [2.014, 6.976, 9.617], [4.028, 8.372, 8.2], [4.028, 11.162, 8.2], [4.028, 0.0, 8.2], [4.028, 2.791, 8.2], [4.028, 5.581, 8.2], [2.014, 6.976, 7.0], [2.014, 9.767, 7.0], [2.014, 12.558, 7.0], [2.014, 1.395, 7.0], [2.014, 4.186, 7.0]]}, "structure_after_dft": {"cell_A": [[4.028, 0.0, 0.0], [0.0, 13.953, 0.0], [0.0, 0.0, 29.466]], "symbols": ["Se", "In", "Se", "In", "Se", "Se", "In", "Se", "In", "Se", "Se", "In", "Se", "In", "Se", "Se", "In", "Se", "In", "Se", "Pd", "Pd", "Pd", "Pd", "Pd", "Pd", "Pd", "Pd", "Pd", "Pd", "Pd", "Pd", "Pd", "Pd", "Pd", "Pd", "Pd", "Pd", "Pd", "Pd", "Pd", "Pd", "Pd", "Pd", "Pd", "Pd", "Pd", "Pd", "Pd", "Pd"], "positions_A": [[2.025, 13.399, 15.313], [2.033, 15.465, 16.975], [2.049, 15.564, 19.478], [4.066, 14.372, 21.093], [2.052, 13.194, 22.389], [4.047, 16.784, 15.907], [4.045, 19.243, 16.914], [4.064, 19.035, 19.446], [6.081, 17.907, 21.176], [4.066, 16.704, 22.442], [2.032, 20.204, 15.362], [2.041, 22.436, 16.872], [2.05, 22.501, 19.385], [4.066, 21.347, 21.079], [2.052, 20.237, 22.45], [4.053, 23.679, 15.66], [4.039, 26.172, 16.757], [4.065, 26.025, 19.313], [6.082, 24.865, 21.002], [4.068, 23.712, 22.326], [0.003, 0.026, 13.668], [0.002, 2.819, 13.519], [0.001, 5.632, 13.694], [0.002, 8.416, 13.563], [0.001, 11.178, 13.624], [2.015, 12.572, 12.336], [2.015, 1.394, 12.317], [2.015, 4.224, 12.323], [2.015, 6.99, 12.323], [2.015, 9.793, 12.314], [4.028, 11.162, 10.946], [4.028, 0.0, 10.946], [4.028, 2.791, 10.946], [4.028, 5.581, 10.946], [4.028, 8.372, 10.946], [2.014, 9.767, 9.634], [2.014, 12.558, 9.634], [2.014, 1.395, 9.634], [2.014, 4.186, 9.634], [2.014, 6.976, 9.634], [4.028, 8.372, 8.205], [4.028, 11.162, 8.205], [4.028, 0.0, 8.205], [4.028, 2.791, 8.205], [4.028, 5.581, 8.205], [2.014, 6.976, 7.029], [2.014, 9.767, 7.029], [2.014, 12.558, 7.029], [2.014, 1.395, 7.029], [2.014, 4.186, 7.029]]}}, {"contact_thickness": "7 planes", "contact_strains": [0.0356, 0.0147], "area_A2": 56.2, "weight": 0.5, "values": {"electron_barrier_eV": 0.686, "hole_barrier_eV": 0.851, "work_function_of_slab_underside_eV": 4.944, "vacuum_level_change_on_adding_sheet_eV": 1.069, "rigid_work_of_separation_J_per_m2": 1.354, "spacing_between_outer_planes_A": 1.934}, "largest_force_eV_per_A": 0.017, "structure_from_learned_potential": {"cell_A": [[4.028, 0.0, 0.0], [0.0, 13.953, 0.0], [0.0, 0.0, 30.819]], "symbols": ["Se", "In", "Se", "In", "Se", "Se", "In", "Se", "In", "Se", "Se", "In", "Se", "In", "Se", "Se", "In", "Se", "In", "Se", "Pd", "Pd", "Pd", "Pd", "Pd", "Pd", "Pd", "Pd", "Pd", "Pd", "Pd", "Pd", "Pd", "Pd", "Pd", "Pd", "Pd", "Pd", "Pd", "Pd", "Pd", "Pd", "Pd", "Pd", "Pd", "Pd", "Pd", "Pd", "Pd", "Pd", "Pd", "Pd", "Pd", "Pd", "Pd"], "positions_A": [[0.059, 1.361, 17.002], [0.02, 3.823, 18.121], [0.049, 3.784, 20.689], [2.068, 2.598, 22.338], [0.054, 1.447, 23.67], [2.039, 5.005, 16.708], [2.035, 7.07, 18.373], [2.056, 7.228, 20.878], [4.073, 6.068, 22.517], [2.06, 4.859, 23.779], [0.023, 8.357, 17.271], [0.029, 10.806, 18.262], [0.049, 10.728, 20.803], [2.063, 9.588, 22.519], [0.048, 8.412, 23.819], [2.046, 11.811, 16.764], [2.074, 14.076, 18.213], [2.062, 14.178, 20.731], [4.072, 13.04, 22.432], [2.059, 11.92, 23.793], [0.001, -0.012, 14.951], [0.002, 2.787, 14.976], [0.006, 5.564, 15.068], [-0.002, 8.37, 14.905], [-0.001, 11.181, 15.084], [2.016, 12.548, 13.67], [2.014, 1.393, 13.673], [2.018, 4.185, 13.675], [2.013, 6.952, 13.671], [2.011, 9.791, 13.675], [4.028, 11.162, 12.308], [4.028, 0.0, 12.308], [4.028, 2.791, 12.308], [4.028, 5.581, 12.308], [4.028, 8.372, 12.308], [2.014, 9.767, 10.964], [2.014, 12.558, 10.964], [2.014, 1.395, 10.964], [2.014, 4.186, 10.964], [2.014, 6.976, 10.964], [4.028, 8.372, 9.626], [4.028, 11.162, 9.626], [4.028, 0.0, 9.626], [4.028, 2.791, 9.626], [4.028, 5.581, 9.626], [2.014, 6.976, 8.213], [2.014, 9.767, 8.213], [2.014, 12.558, 8.213], [2.014, 1.395, 8.213], [2.014, 4.186, 8.213], [4.028, 5.581, 7.0], [4.028, 8.372, 7.0], [4.028, 11.162, 7.0], [4.028, 13.953, 7.0], [4.028, 2.791, 7.0]]}, "structure_after_dft": {"cell_A": [[4.028, 0.0, 0.0], [0.0, 13.953, 0.0], [0.0, 0.0, 30.819]], "symbols": ["Se", "In", "Se", "In", "Se", "Se", "In", "Se", "In", "Se", "Se", "In", "Se", "In", "Se", "Se", "In", "Se", "In", "Se", "Pd", "Pd", "Pd", "Pd", "Pd", "Pd", "Pd", "Pd", "Pd", "Pd", "Pd", "Pd", "Pd", "Pd", "Pd", "Pd", "Pd", "Pd", "Pd", "Pd", "Pd", "Pd", "Pd", "Pd", "Pd", "Pd", "Pd", "Pd", "Pd", "Pd", "Pd", "Pd", "Pd", "Pd", "Pd"], "positions_A": [[0.044, 1.351, 17.001], [0.016, 3.845, 18.089], [0.046, 3.736, 20.646], [2.064, 2.576, 22.333], [0.049, 1.426, 23.661], [2.031, 5.025, 16.654], [2.042, 7.08, 18.335], [2.056, 7.226, 20.836], [4.074, 6.041, 22.449], [2.06, 4.85, 23.733], [0.028, 8.399, 17.268], [0.025, 10.862, 18.257], [0.045, 10.697, 20.794], [2.06, 9.574, 22.528], [0.046, 8.372, 23.798], [2.04, 11.827, 16.702], [2.06, 14.055, 18.212], [2.058, 14.161, 20.724], [4.072, 13.011, 22.422], [2.058, 11.905, 23.797], [0.001, 0.024, 14.92], [0.002, 2.804, 14.979], [0.004, 5.606, 15.024], [0.003, 8.394, 14.88], [0.002, 11.196, 15.055], [2.015, 12.565, 13.681], [2.015, 1.413, 13.676], [2.016, 4.196, 13.693], [2.016, 6.978, 13.676], [2.015, 9.794, 13.681], [4.028, 11.162, 12.308], [4.028, 0.0, 12.308], [4.028, 2.791, 12.308], [4.028, 5.581, 12.308], [4.028, 8.372, 12.308], [2.014, 9.767, 10.972], [2.014, 12.558, 10.972], [2.014, 1.395, 10.972], [2.014, 4.186, 10.972], [2.014, 6.976, 10.972], [4.028, 8.372, 9.649], [4.028, 11.162, 9.649], [4.028, 0.0, 9.649], [4.028, 2.791, 9.649], [4.028, 5.581, 9.649], [2.014, 6.976, 8.222], [2.014, 9.767, 8.222], [2.014, 12.558, 8.222], [2.014, 1.395, 8.222], [2.014, 4.186, 8.222], [4.028, 5.581, 7.055], [4.028, 8.372, 7.055], [4.028, 11.162, 7.055], [4.028, 13.953, 7.055], [4.028, 2.791, 7.055]]}}], "notes_on_the_results": {"notes": ["in the first cell, the atoms of the sheet's lowest plane lie from 1.70 to 2.29 Å over the contact's top plane, and the barriers are means over places that differ by up to 0.07 eV", "in the second cell, the atoms of the sheet's lowest plane lie from 1.68 to 2.30 Å over the contact's top plane, and the barriers are means over places that differ by up to 0.07 eV", "the sheet is polar, so its ionisation energy and affinity are those of the side that faces the contact; on the free sheet's far side the vacuum level differs from that side's by +1.36 eV, in r²SCAN+rVV10", "the sheet is chemically bound, by over 1 J/m², so mixed states may lie in its gap, and the barriers only say where the free sheet's edges would lie"]}, "run_times": ["starting structure from the learned potential PET-MAD, 2 runs (50 to 55 atoms): 42 to 55 s each on 16 vCPUs (AMD EPYC, Intel Xeon).", "r²SCAN+rVV10 relaxation in our DFT code, 2 runs (50 to 55 atoms): 297 to 350 s each on 16 vCPUs (AMD EPYC).", "r²SCAN+rVV10 single point in our DFT code, 2 runs (50 to 55 atoms): 153 to 161 s each on 16 vCPUs (AMD EPYC).", "r²SCAN+rVV10 single points on the whole and its two parts in our DFT code, 2 runs (50 to 55 atoms): 241 to 386 s each on 16 vCPUs (AMD EPYC, Intel Xeon).", "single point in r²SCAN+rVV10, in our DFT code, 2 runs (30 to 35 atoms): 106 to 354 s each on 8 vCPUs (Intel Xeon)."]}